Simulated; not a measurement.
{"formula": "CuInF6", "space_group": "R-3", "property": "band gap", "method": {"name": "HSE06, without phonons or spin–orbit coupling", "program": "dft", "known_error": "In our tests on 44 magnetic insulators of 3d metals, HSE06 missed the measured gap, mostly an edge of absorption, by 0.7 eV on average, and was usually too wide."}, "notes": ["Whether the gap is direct is judged in the zone of the magnetic cell, which is twice as large as the crystal's primitive cell and folds its bands.", "Excitations within a partly filled d shell can absorb light far below this gap.", "HSE06 with spin–orbit coupling isn't set up here for magnets.", "Spin–orbit coupling, which is left out, may change this gap.", "The remaining notes are on the crystal's structure and ground state.", "r²SCAN can choose the wrong magnetic order, or give one to a crystal that really has none."], "structure": {"cell": {"a": 5.01, "c": 13.77}, "sites": [["Cu", "3a", 0, 0, 0], ["In", "3b", 0, 0, 0.5], ["F", "18f", 0.0216, 0.3663, 0.7462]], "relaxed_in": "r²SCAN", "starting_structure": "a calculated one, made by putting other elements into a structure from the Materials Project or the Crystallography Open Database and relaxing it with the learned potential PET-OMat"}, "values": {"band_gap_eV": 4.02, "gap_type": "indirect", "least_direct_gap_eV": 4.06, "band_gap_with_spin_orbit_eV": null}, "ground_state": {"method": "r²SCAN", "program": "dft", "energy_above_hull_meV_per_atom": 9, "band_gap_eV": 2.11, "magnetic_order": "antiferromagnetic"}, "run_times": {"this_property": ["HSE06 single point (16 atoms, 32 k-points, spin-polarised): 19 s on 16 vCPUs (AMD EPYC)."]}}